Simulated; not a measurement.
{"series": "BH*, on the clean faces of conductors", "what_changes": "the face", "about": "These values are gathered from the members' own records, and the series may have further members that aren't given here. A pair of members is compared in the methods that have both. The methods disagree on it if two put it in opposite orders, each by more than any stated margin, and it's otherwise too close to tell if one is within that margin. Signs are counted likewise. A percentage is null where the mean size is within the margin. Agreement between methods doesn't show that they're right.", "quantities": [{"quantity": "the energy of BH3(g) → BH* + H2(g), in eV", "methods_and_checks": ["Plane-wave PAW DFT. rev-vdW-DF2 made the structures and vibrations, from starts that learned potentials proposed, and r²SCAN+rVV10, optB88-vdW and RPBE are single points on those structures. optB88-vdW is close kin to rev-vdW-DF2, so their agreement shows little, and RPBE has no dispersion, so it binds large fragments too weakly. A star marks what is adsorbed. Each fragment is alone in its cell on a clean face, where a film that grows is crowded and rough. Energies are electronic, with no zero-point energy unless they say so. Against 9 binding energies of H, O and small molecules on Ru, Rh and Ir, derived from measurements, the mean absolute error was 0.33 eV (29% of the mean size) in rev-vdW-DF2, 0.49 (43%) in r²SCAN+rVV10, 0.33 (29%) in optB88-vdW and 0.29 (25%) in RPBE. In rev-vdW-DF2, all of them were too strong. RPBE's error is mostly that of NH₃ and two alkanes, which it binds too weakly or not at all. In rev-vdW-DF2, 7 differences between them of over 0.2 eV (0.61 on average) were 25% off, and 100% had the right sign. So rev-vdW-DF2 missed our pass mark (0.2 eV and 25%, with differences under 50% off and 85% right in sign). Trends between faces are barely tested. No measured case had a halogen, a precursor or a large ligand, or was on Mo or a compound."], "members": [{"member": "Co(0001)", "rev-vdW-DF2": -1.26, "r²SCAN+rVV10": -1.02, "optB88-vdW": -1.16, "RPBE": -0.86}, {"member": "Cu(111)", "rev-vdW-DF2": -0.3, "r²SCAN+rVV10": -0.39, "optB88-vdW": -0.2, "RPBE": -0.01}, {"member": "Ir(100)", "rev-vdW-DF2": -2.65, "r²SCAN+rVV10": -2.86, "optB88-vdW": -2.47, "RPBE": -2.34}, {"member": "Ir(111)", "rev-vdW-DF2": -2.21, "r²SCAN+rVV10": -2.36, "optB88-vdW": -2.07, "RPBE": -1.87}, {"member": "Ir(211)", "rev-vdW-DF2": -2.54, "r²SCAN+rVV10": -2.78, "optB88-vdW": -2.33, "RPBE": -2.18}, {"member": "Mo(110)", "rev-vdW-DF2": -1.66, "r²SCAN+rVV10": -1.8, "optB88-vdW": -1.51, "RPBE": -1.36}, {"member": "Mo(111)", "rev-vdW-DF2": -1.82, "r²SCAN+rVV10": -1.96, "optB88-vdW": -1.65, "RPBE": -1.54}, {"member": "Mo(321)", "rev-vdW-DF2": -2.09, "r²SCAN+rVV10": -2.23, "optB88-vdW": -1.91, "RPBE": -1.76}, {"member": "Ni(111)", "rev-vdW-DF2": -1.49, "r²SCAN+rVV10": -1.39, "optB88-vdW": -1.39, "RPBE": -1.13}, {"member": "Pt(111)", "rev-vdW-DF2": -2.34, "r²SCAN+rVV10": -2.52, "optB88-vdW": -2.23, "RPBE": -2.02}, {"member": "Rh(100)", "note": "In DFT 1 of its 3 starts didn't stay whole, and the lowest of those became B* + H*, so this minimum may be a high and short-lived one, whose energy is no guide to how strongly the face binds it.", "rev-vdW-DF2": -2.48, "r²SCAN+rVV10": -2.75, "optB88-vdW": -2.24, "RPBE": -2.07}, {"member": "Rh(111)", "rev-vdW-DF2": -1.96, "r²SCAN+rVV10": -2.1, "optB88-vdW": -1.84, "RPBE": -1.61}, {"member": "Rh(211)", "rev-vdW-DF2": -2.41, "r²SCAN+rVV10": -2.7, "optB88-vdW": -2.13, "RPBE": -1.98}, {"member": "Ru(0001)", "rev-vdW-DF2": -1.72, "r²SCAN+rVV10": -1.84, "optB88-vdW": -1.6, "RPBE": -1.38}, {"member": "Ru(10-11)", "rev-vdW-DF2": -2.44, "r²SCAN+rVV10": -2.63, "optB88-vdW": -2.25, "RPBE": -2.09}, {"member": "Ru(10-15)", "rev-vdW-DF2": -2.27, "r²SCAN+rVV10": -2.46, "optB88-vdW": -2.02, "RPBE": -1.87}, {"member": "W(110)", "rev-vdW-DF2": -1.94, "r²SCAN+rVV10": -2.13, "optB88-vdW": -1.8, "RPBE": -1.7}], "agreement": {"margin": 0.05, "all methods but RPBE": {"on_each_member's_sign": {"agree": 17, "disagree": 0}, "on_each_pair's_order": {"agree": 125, "disagree": 2, "too_close_to_tell": 9}}, "all methods": {"on_each_member's_sign": {"agree": 16, "disagree": 0, "too_close_to_tell": 1}, "on_each_pair's_order": {"agree": 125, "disagree": 2, "too_close_to_tell": 9}}, "r²SCAN+rVV10 against rev-vdW-DF2": {"on_each_member's_sign": {"agree": 17, "disagree": 0}, "on_each_pair's_order": {"agree": 130, "disagree": 0, "too_close_to_tell": 6}, "mean_difference": -0.138, "mean_absolute_difference_as_percent_of_the_mean_size": 9.0, "mean_absolute_difference_in_changes_between_members_as_percent_of_their_mean_size": 20.2}, "optB88-vdW against rev-vdW-DF2": {"on_each_member's_sign": {"agree": 17, "disagree": 0}, "on_each_pair's_order": {"agree": 128, "disagree": 1, "too_close_to_tell": 7}, "mean_difference": 0.164, "mean_absolute_difference_as_percent_of_the_mean_size": 8.3, "mean_absolute_difference_in_changes_between_members_as_percent_of_their_mean_size": 10.3}, "RPBE against rev-vdW-DF2": {"on_each_member's_sign": {"agree": 16, "disagree": 0, "too_close_to_tell": 1}, "on_each_pair's_order": {"agree": 129, "disagree": 0, "too_close_to_tell": 7}, "mean_difference": 0.342, "mean_absolute_difference_as_percent_of_the_mean_size": 17.3, "mean_absolute_difference_in_changes_between_members_as_percent_of_their_mean_size": 9.2}}}]}